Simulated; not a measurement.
{"material": "amorphous In₇₁W₁₆Zn₁₃ oxide", "nominal_atomic_percent": {"In": 26.54, "O": 62.62, "W": 5.98, "Zn": 4.86}, "how_its_cells_were_made": "The learned potential PET-MAD-S 1.6 cooled 6 melts of about 100 atoms (starting temperature 3100 to 3400 K) at 68 to 74 K/ps, with its pressure corrected to DFT's, to 45% of their starting temperature, and then to 300 K in a few ps. VASP, in r²SCAN+rVV10 without spin, then relaxed each glass's atoms and volume at 0 K. Springs kept the hot anions from pairing. So fast a quench leaves more disorder than a real glass has, and the composition may really crystallise or unmix.", "cell": "Number 2 of 5. One cell's values scatter about the glass's.", "atoms_in_the_cell": {"In": 28, "O": 65, "W": 6, "Zn": 5}, "structure": {"method": "A learned potential's quench, last relaxed in r²SCAN+rVV10 by our DFT code.", "cubic_cell_side_angstrom": 11.093, "positions_angstrom": {"In": [[3.75, 6.41, 7.21], [0.13, 1.87, 6.7], [5.11, 0.4, 6.65], [5.97, 2.39, 9.73], [0.48, 2.36, 1.09], [6.29, 3.31, 5.0], [4.15, 5.57, 4.21], [0.75, 5.04, 7.28], [9.17, 7.18, 8.5], [3.45, 1.24, 4.04], [1.03, 7.77, 9.46], [6.38, 4.45, 1.72], [2.22, 10.48, 1.03], [9.16, 2.89, 3.5], [7.21, 0.06, 4.25], [3.95, 8.86, 3.72], [3.27, 4.23, 10.21], [10.91, 10.92, 9.48], [9.6, 9.64, 6.56], [8.36, 1.23, 0.68], [5.48, 10.83, 1.36], [3.79, 9.16, 9.55], [6.4, 8.03, 6.03], [0.28, 5.51, 1.01], [6.52, 5.02, 7.9], [8.64, 5.92, 4.96], [1.04, 3.7, 4.05], [10.79, 0.18, 3.72]], "O": [[3.66, 10.72, 8.06], [10.65, 5.38, 5.25], [4.0, 10.68, 11.0], [2.75, 8.37, 1.64], [8.42, 5.25, 8.77], [1.42, 3.43, 6.12], [7.28, 7.3, 4.11], [1.65, 9.61, 10.14], [4.73, 7.64, 10.89], [1.85, 2.0, 3.0], [4.39, 5.07, 0.87], [1.84, 6.43, 6.14], [8.46, 7.65, 6.59], [5.15, 3.97, 3.35], [1.33, 0.67, 8.1], [10.83, 3.93, 2.39], [6.76, 0.39, 10.49], [9.7, 4.85, 10.97], [2.97, 7.47, 8.78], [1.18, 0.86, 10.95], [7.05, 0.72, 2.27], [5.75, 6.91, 7.65], [6.16, 1.85, 7.6], [9.89, 2.25, 10.61], [4.66, 7.02, 2.64], [6.49, 10.1, 5.97], [5.34, 4.37, 9.39], [2.01, 8.22, 4.14], [7.45, 4.67, 6.11], [1.69, 9.03, 7.15], [7.94, 1.95, 5.14], [4.58, 4.52, 6.07], [2.7, 4.67, 8.21], [8.83, 8.53, 2.22], [10.68, 2.16, 4.68], [0.58, 10.15, 2.27], [3.91, 2.25, 10.1], [8.01, 2.79, 8.95], [0.83, 11.08, 5.58], [10.46, 9.02, 8.44], [0.06, 6.72, 2.91], [6.02, 9.35, 3.24], [11.01, 7.55, 0.28], [7.06, 2.97, 0.46], [3.72, 10.78, 2.63], [9.84, 1.38, 2.18], [3.51, 10.23, 5.37], [9.76, 0.67, 7.5], [7.87, 4.44, 3.41], [11.01, 6.24, 8.68], [1.42, 3.92, 0.11], [2.14, 5.43, 3.71], [10.76, 8.13, 5.35], [7.08, 6.45, 1.48], [10.68, 3.48, 8.26], [8.05, 10.18, 8.24], [5.41, 1.34, 4.66], [8.19, 8.13, 10.08], [9.22, 10.52, 10.79], [5.8, 9.31, 9.06], [9.15, 10.41, 4.68], [2.21, 6.34, 0.13], [4.47, 7.41, 5.3], [6.69, 9.16, 0.79], [3.22, 1.48, 6.21]], "W": [[9.43, 3.77, 9.56], [3.75, 6.84, 0.97], [7.14, 8.03, 2.31], [2.24, 10.58, 6.69], [0.82, 6.99, 4.64], [7.34, 9.78, 9.78]], "Zn": [[0.72, 8.28, 1.97], [2.72, 0.93, 9.6], [9.54, 8.73, 0.41], [3.28, 3.29, 6.88], [8.05, 1.57, 7.21]]}}, "density": {"method": "The volume that VASP's r²SCAN+rVV10 gave after the learned potential's quench.", "known_error": "It was 4% from the measured density (root mean square) in 45 oxide glasses and dense films.", "g_per_cm3": 6.92}, "thermal_conductivity": {"method": "Calculated by the harmonic theory of Allen and Feldman, in r²SCAN+rVV10 without spin, by our plane-wave PAW DFT code. That relaxed the cell's atoms again at its volume, to 0.003 eV/Å, and found its force constants by perturbation theory, at 500 eV and Γ. They were interpolated to 4×4×4 wavevectors, with the long-ranged forces of the Born charges. A mode's diffusivity sums its couplings to the others by the heat flux, and we gave that sum's delta function a Gaussian's standard deviation of 0.95 meV, which is four spacings of the lower half of the modes. The modes have Bose–Einstein statistics, and the structure is frozen at every temperature. Anharmonicity, the long free paths of sound waves, any electrons' heat and a film's interfaces are left out.", "known_error": "It usually reads low, and it failed its check on films. For about 55 bulk oxide glasses at room temperature, it gave a median 0.8 of the measured value, and 0.65 to 1.1 for eight in ten. About a quarter of those were measured as diffusivities, which we multiplied by our own heat capacities. For 19 oxide and nitride films the median was 0.8 too, but that range was 0.5 to 1.6, and it predicted the changes between one laboratory's films no better than assuming none. In–Zn and In–Ga–Zn oxides read 0.45 to 0.75, and no oxide of Hf or Zr could be checked. Other temperatures are nearly unchecked, and the cold values can be much lower still, as Si₃N₄'s was at 100 K.", "cautions": ["Some of these results are doubtful; see the notes after them."], "at_300_k_w_per_m_k": 0.743, "along_x_y_and_z_at_300_k_w_per_m_k": [0.78, 0.736, 0.713], "by_temperature_w_per_m_k": {"100 K": 0.43, "150 K": 0.557, "200 K": 0.643, "250 K": 0.702, "300 K": 0.743, "400 K": 0.792, "500 K": 0.819, "600 K": 0.835}, "notes_on_the_results": {"cautions": ["In this cell, the Bragg reflections are near or over our limit for a glass, so there may be some crystalline order."]}}, "dielectric_response": {"method": "Perturbation theory in r²SCAN+rVV10 by our DFT code, on a shifted 2×2×2 mesh, with the ions' part from the harmonic modes at Γ. One soft mode can dominate that part in a cell.", "known_error": "These weren't themselves checked against measurements. In 356 oxide cells both constants were a median 2% above those of a method in VASP, whose static constant erred by about 25% against measured oxides. That one was 1.6 to 1.8 times too high for five of nine films with much La or Zr, and only 0.4 to 0.6 of the four highest measured constants, those of Nb₂O₅, SrTa₂O₆, LaLuO₃ and a bismuth borate.", "electronic_dielectric_constant": 4.44, "static_dielectric_constant": 18.8, "mean_born_charges_e": {"In": 3.38, "O": -2.16, "W": 5.77, "Zn": 2.19}}, "notes_on_the_results": {"remarks": ["One melt gave no relaxation. The relaxation stalled."]}, "run_times": ["r²SCAN+rVV10 relaxation, perturbation theory with a field and Allen–Feldman sums in our DFT code (104 atoms): 720 s on 16 vCPUs (AMD EPYC)."]}